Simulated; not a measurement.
{"formula": "CuSbF5", "space_group": "C2/c", "property": "orbital make-up of the electronic states", "method": {"name": "r²SCAN+U+rVV10 (U = 3 eV on Cu), with Löwdin's projections of the states", "program": "our DFT code", "known_error": "In our tests on eleven compounds of Cr to Ni, VASP's U, which acts on other orbitals than our DFT code's, gave the d states 1 to 9 points more of the valence edge, in one made the lowest empty state another band's, and moved the d states' centre up by up to 0.4 eV and the anion's p down by up to 0.6 in the five where those were compared, while another choice of orbitals often changes a share by 10 to 60% of itself."}, "notes": ["Our DFT code projects the states on free atoms' orbitals, made orthogonal by Löwdin's method, and our own script averages over energy, so counts and shares are approximate.", "A shell's centre is the mean energy of the middle 80% of its filled states, over all its element's atoms, and its marks are the means around their 10% and 90% points. Its count includes its share of the bonds, so a formally empty shell has one too.", "What a shell has below the lowest energy that is counted, as in the 2s bands of N, O and F, is left out, so its count can be short.", "Energies are from the valence-band top, and states are counted down to −12 eV, or −17 for Sb 5s. A shell may have gaps between its marks, so its centre is a mean and needn't be a level. Weight in a distant band can pull a mark far out, and the centre too.", "The U lowers the filled states of the shell that it acts on and raises the empty ones, so these figures depend on its size.", "The shares of the highest filled and the lowest empty state are means over any states that are degenerate with them. Those within 0.3 eV can differ, since a flatter band nearby can outweigh that state.", "The rest of the states lies in shells that aren't named, such as most elements' outer s, or in no orbital, as between the atoms. Most metals' empty p shells aren't projected on, so their neighbours' counts and shares take in part of that weight.", "These states are calculated without spin–orbit coupling, which would split Sb 5p.", "The remaining notes are on the crystal's structure and ground state.", "In our tests on five chlorides and bromides, the gap in r²SCAN with a U was up to 1.5 eV too narrow. We have tested no fluoride, whose gap may be several eV too narrow.", "r²SCAN+U+rVV10 can choose the wrong magnetic order, or give one to a crystal that really has none."], "caution": "The crystal's structure or ground state is in some doubt; see the notes after the results.", "values": {"filled_shells": {"Cu 3d": {"electrons_per_atom": 9.1, "centre_eV": -2.89, "lower_mark_eV": -5.3, "upper_mark_eV": -1.1}, "Sb 5s": {"electrons_per_atom": 1.7, "centre_eV": -4.96, "lower_mark_eV": -8.5, "upper_mark_eV": -0.2}, "Sb 5p": {"electrons_per_atom": 1.1, "centre_eV": -3.85, "lower_mark_eV": -5.7, "upper_mark_eV": -0.3}, "F 2p": {"electrons_per_atom": 5.7, "centre_eV": -3.34, "lower_mark_eV": -5.7, "upper_mark_eV": -1.4}}, "shares_within_0.3_eV_of_the_valence_band_top_percent": {"F 2p": 50, "Sb 5s": 26, "Cu 3d": 11, "Sb 5p": 11, "the rest": 2}, "shares_within_0.3_eV_of_the_conduction_band_bottom_percent": {"Cu 3d": 77, "F 2p": 17, "Sb 5p": 2, "the rest": 4}, "shares_of_the_highest_filled_state_percent": {"F 2p": 49, "Sb 5s": 23, "Cu 3d": 19, "Sb 5p": 8, "the rest": 2}, "shares_of_the_lowest_empty_state_percent": {"Cu 3d": 78, "F 2p": 15, "Sb 5p": 3, "the rest": 4}}, "structure": {"cell": {"a": 7.798, "b": 7.069, "c": 7.483, "beta": 107.49}, "sites": [["Cu", "4a", 0, 0, 0], ["Sb", "4e", 0, 0.4894, 0.25], ["F", "4e", 0, 0.0527, 0.25], ["F", "8f", -0.068, 0.3163, 0.9039], ["F", "8f", 0.2481, -0.0648, 0.5677]], "relaxed_in": "r²SCAN+U+rVV10 (U = 3 eV on Cu)", "starting_structure": "a calculated one from the Alexandria database"}, "ground_state": {"method": "r²SCAN+U+rVV10", "program": "our DFT code", "energy_above_hull_meV_per_atom": 46, "magnetic_order": "antiferromagnetic"}, "notes_on_the_results": {"notes": ["The remaining notes are on the crystal's structure and ground state.", "The crystal's relaxation moved far from the starting structure.", "The electrons with a U may settle in several states, and this is the lowest that a search found in this cell."]}, "run_times": {"this_property": ["Our DFT code, r²SCAN+U+rVV10 single point with density of states (14 atoms, 100 k-points, 968-point k-mesh for the density of states, spin-polarised): 86 s on 16 vCPUs (AMD EPYC)."]}}